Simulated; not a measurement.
{"formula": "MgHgS2", "space_group": "Cm", "property": "refractive index and optical absorption", "method": {"name": "r²SCAN by independent particles, moved to HSE06's gap, without excitons, local fields, phonons or spin–orbit coupling", "program": "dft", "known_error": "In our tests on 54 crystals with direct gaps over 1.2 eV, it missed the refractive index measured below the gap by 3% on average, while Abbe numbers were about a quarter too high, and absorption near the edge was often only half the measured."}, "notes": ["If p, d or f levels of Hg form a band edge, spin–orbit coupling mixes them, which can shrink the spread between polarisations.", "The onsets share the error of HSE06's gap. In our tests on 150 semiconductors to which it gave 1 to 4 eV, HSE06 missed the measured gap by 0.3 eV on average, and was up to about 1 eV too narrow in ionic ones.", "The remaining notes are on the crystal's structure and ground state.", "The gap in r²SCAN is typically 20 to 30% too narrow, by our tests."], "caution": "Some of these results are doubtful; see the notes after them.", "values": {"refractive_index_at_long_wavelengths": 2.33, "electronic_permittivity": 5.42, "refractive_index_at_589_nm": 2.63, "refractive_index_at_589_nm_by_polarisation": {"at 19° from c": 2.53, "along b": 2.67, "at 46° from a": 2.7}, "birefringence_at_long_wavelengths": 0.031, "birefringence_at_589_nm": 0.17, "abbe_number": null, "onset_of_direct_absorption_at_1_per_μm_eV": 2.07, "onset_above_band_gap_eV": 0.03, "onset_of_direct_absorption_at_10_per_μm_eV": 3.06, "direct_absorption_at_589_nm_per_μm": 1.6, "efficiency_of_an_ideal_solar_cell_0.5_μm_thick_by_direct_absorption_percent": 20.5}, "structure": {"cell": {"a": 15.081, "b": 4.116, "c": 7.058, "beta": 117.5}, "sites": [["Mg", "2a", 0, 0, 0], ["Mg", "2a", 0.255, 0, 0.5928], ["Hg", "2a", 0.5037, 0, 0.4975], ["Hg", "2a", 0.748, 0, 0.0805], ["S", "2a", 0.0712, 0, 0.3911], ["S", "2a", 0.313, 0, 0.3206], ["S", "2a", 0.5568, 0, 0.9], ["S", "2a", 0.8156, 0, 0.8062]], "relaxed_in": "r²SCAN", "starting_structure": "a calculated one from the Alexandria database"}, "ground_state": {"method": "r²SCAN", "program": "dft", "energy_above_hull_meV_per_atom": 36, "magnetic_order": "none"}, "notes_on_the_results": {"notes": ["Every transition is moved up by 0.56 eV, which makes the least direct gap 2.05 eV, as in HSE06. That is also its band gap.", "The transition across r²SCAN's least direct gap, at Γ, is allowed: its Kane energy 2|p|²/m is 5.14 eV, as a mean over polarisations. That is summed over the 2 transitions within about 0.03 eV of the lowest.", "Some polarisation reaches 1 per μm at 2.06 eV, and at 2.27 eV all of them do, a spread of 0.21 eV. The first polarisation lies along b and the last at 24° from c, 90° apart.", "Up to 9 eV, the mean ε₂, smoothed, has peaks of 5.3 at 4.9 eV, 7.6 at 7.3 eV and 7.1 at 8.5 eV.", "Light of 589 nm lies above the direct gap, so the index there is the real part of a complex one, which we haven't tested and which can change fast with the wavelength. The mean index rises by 0.1052 from 656 to 486 nm, for an Abbe number of 15.5, which doesn't count, since the crystal absorbs at or near those wavelengths.", "Sunlight (AM1.5G) offers 13.6 mA/cm² above the band gap of 2.05 eV, of which a film 500 nm thick on a mirror, with no reflection at its front, absorbs 12.8. With only the radiative loss of a perfect absorber with that gap, a film's efficiency would be 20.5%."]}, "run_times": {"this_property": ["HSE06 single point with band energies (8 atoms, 80 k-points, bands at 2 k-points): 31 s on 16 vCPUs (AMD EPYC).", "r²SCAN single point with independent-particle optics, 2 runs (8 atoms, 96 k-points): 18 s (1 k-point for the optics, 13 empty bands) and 10 min (37 empty bands) on 4 vCPUs (AMD EPYC).", "Together these used 50 vCPU-minutes."]}}